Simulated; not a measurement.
{"reaction": "Mo(OEt)6 → Mo(OEt)5 + OEt", "what": "Loss of OEt from hexaethoxomolybdenum as a radical, in the gas", "ligands": {"OEt": "ethoxo"}, "about": "Each species is calculated as one uncharged molecule in vacuum, in its lowest form found, whatever its form in a real solid, liquid or vapour. Molecules are chosen to fill series, and some have never been made.", "series": ["Loss of X from MoX6 as a radical, in the gas", "Loss of OEt from Mo(OEt)Z5 as a radical, in the gas", "Loss of OEt from Mo(OEt)ₙ as a radical, in the gas"], "method": {"program": "The DFT code, in Gaussian basis sets, with all electrons and scalar relativity (X2C).", "structures": "Shapes, conformers and spins were searched with the learned potential OrbMol-v2. The lowest few of each spin were then relaxed in PBE0-D3(BJ), which also gave the harmonic vibrations. That used x2c-TZVPPall on C and H, and the energies' basis on other atoms.", "energies": "Single points on those structures, each with a search for lower electronic states, in x2c-TZVPPall (quadruple zeta from K on) with added diffuse functions, and with no counterpoise correction. Open shells are unrestricted, and so is a singlet where that lowers it. Each species has the spin that is lowest in ωB97M-V, which is the main method. ωB97M(2) is a double hybrid. Its second-order term can fail badly for a partly filled d shell, above all in the first row.", "thermal_terms": "An ideal gas at 1 bar, of rigid rotors with PBE0-D3(BJ)'s unscaled harmonic vibrations. The entropy of modes under about 100 cm⁻¹ is damped by Grimme's formula. Only one conformer counts, so entropies and free energies of floppy molecules are rough. All the methods share these terms, and the spin–orbit shift.", "charges_and_bond_orders": "Intrinsic charges and spin populations come from the DFT code's own form of intrinsic atomic orbitals, and bond orders are Wiberg–Mayer indices in similar orbitals.", "spin_orbit_coupling": "Its shift is that of self-consistent two-component PBE0, in a triple-zeta basis with spin–orbit core potentials on heavy atoms. A light degenerate radical has its first-order lowering instead, and a free F, Cl or Br atom has its hydride's shift plus that lowering (an atom's from the DFT code's built-in PBE atom)."}, "check_against_measurements": "This reaction counts as unchecked, as the check had too few cases like it. On 30 measured transition metals' bond enthalpies (nearly all to F, Cl or methyl, and none of them to Zr or Hf), ωB97M-V is off by a mean of 18 kJ/mol (4.8%), and passes the marks that were set beforehand.", "check_of_the_search": "Of 139 random reactions that were searched again, with 2.5 times the effort and other random starts, 0 of 263 species and 2 of 32 saddles came out over 4 kJ/mol lower. The largest fall in a barrier was 41 kJ/mol (13%). The reaction enthalpies moved by a mean of 0.1 kJ/mol (0.04%). That leaves out 1 whose repeat hadn't ended.", "products_less_reactants": {"enthalpy_at_298_K_kJ_per_mol": {"ωB97M-V": 201.8, "PBE0-D3(BJ)": 202.0, "r²SCAN-D4": 245.8, "ωB97M(2)": 237.2}, "agreement": "The 4 values agree on its sign. They span 44 kJ/mol, or 22% of ωB97M-V's.", "its_parts_kJ_per_mol": {"ωB97M-V electronic energy": 215.6, "spin–orbit shift": -0.3, "PBE0-D3(BJ) zero-point energy": -16.7, "heating to 298 K": 3.3}, "PBE0-D3(BJ)_entropy_at_298_K_J_per_mol_K": 222, "ωB97M-V_Gibbs_energy_at_1_bar_kJ_per_mol": {"298 K": 136, "500 K": 90, "700 K": 45}, "D3(BJ)_dispersion's_part_of_PBE0's_value_kJ_per_mol": 14.3}, "the_broken_bond_in_PBE0-D3(BJ)": {"ligand": "OEt", "distances_Å": {"Mo–O": 1.899}, "bond_order": 0.82, "relaxed_force_constant_N_per_m": 290, "ligand's_intrinsic_charge_e": -0.34, "ligand's_Bader_charge_e": -0.5, "electronic_energy_to_part_the_unrelaxed_fragments_kJ_per_mol": 347, "their_relaxation_afterwards_kJ_per_mol": {"the rest": -124, "the ligand": -7}}, "ceilings_on_the_rate": {"method": "A rough ceiling, as no path was searched: the equilibrium constant, times the rate at which the two products would rejoin if every collision of hard spheres 5 Å across did so, and at most kT/h. A barrier to rejoining, a change of spin or the need to line up makes the real rate lower, perhaps by powers of ten. It's the forward rate alone, in the high-pressure limit, so a small molecule at a reactor's pressure can be far slower, and a surface far faster. The rates aren't checked against measurements, and an error of 10 kJ/mol changes one 8-fold at 300 °C. The methods share their entropies, whose error can be tenfold too, and isn't in the spread.", "200 °C": {"log10_of_the_rate_per_s": {"ωB97M-V": -0.8, "PBE0-D3(BJ)": -0.8, "r²SCAN-D4": -5.7, "ωB97M(2)": -4.7}, "spread_across_methods_in_powers_of_ten": 4.9, "in_ωB97M-V": {"set_by": "the products' parting", "ΔH_kJ_per_mol": 201, "log10_of_the_prefactor_of_exp(−ΔH/RT)_per_s": 21.3}}, "300 °C": {"log10_of_the_rate_per_s": {"ωB97M-V": 3.0, "PBE0-D3(BJ)": 3.0, "r²SCAN-D4": -1.0, "ωB97M(2)": -0.2}, "spread_across_methods_in_powers_of_ten": 4.0, "in_ωB97M-V": {"set_by": "the products' parting", "ΔH_kJ_per_mol": 200, "log10_of_the_prefactor_of_exp(−ΔH/RT)_per_s": 21.2}}, "400 °C": {"log10_of_the_rate_per_s": {"ωB97M-V": 5.7, "PBE0-D3(BJ)": 5.7, "r²SCAN-D4": 2.3, "ωB97M(2)": 3.0}, "spread_across_methods_in_powers_of_ten": 3.4, "in_ωB97M-V": {"set_by": "the products' parting", "ΔH_kJ_per_mol": 199, "log10_of_the_prefactor_of_exp(−ΔH/RT)_per_s": 21.2}}}, "species": [{"species": "Mo(OEt)6", "name": "hexaethoxomolybdenum", "formula": "C12H30MoO6", "spin": "singlet", "starts_relaxed": {"by the learned potential": 88, "by DFT, until clearly higher": 2}, "in_PBE0-D3(BJ)": {"bonds_to_the_centre": [{"ligand": "OEt", "count": 2, "distances_Å": {"Mo–O": 1.888}, "bond_order": 0.88, "relaxed_force_constant_N_per_m": 296, "ligand's_intrinsic_charge_e": -0.29}, {"ligand": "OEt", "count": 4, "distances_Å": {"Mo–O": 1.899}, "bond_order": 0.82, "relaxed_force_constant_N_per_m": 290, "ligand's_intrinsic_charge_e": -0.34}], "angles_degrees": {"O–Mo–O": [83, 86, 88, 90, 102, 166, 169]}, "centre's_charge_e": {"intrinsic": 1.89, "Bader": 2.9}, "dipole_moment_D": 0.16, "highest_filled_level_eV": -7.31, "orbital_gap_eV": 5.04, "zero_point_energy_kJ_per_mol": 1111.8, "entropy_at_298_K_J_per_mol_K": 729, "strongest_harmonic_infrared_bands_[cm⁻¹,km/mol]": [[628, 701], [1106, 300], [1130, 396], [1140, 328], [1148, 276]], "atoms_Å": "Mo 0.000 0.000 0.000; C 0.935 0.358 3.584; C 1.843 0.422 2.375; O 1.340 -0.308 1.294; H -0.046 0.768 3.341; H 0.809 -0.670 3.930; H 1.363 0.943 4.401; H 2.829 0.009 2.614; H 1.971 1.465 2.065; C -2.286 -2.068 2.899; C -1.202 -1.991 1.850; O -1.291 -0.781 1.153; H -3.274 -1.986 2.442; H -2.229 -3.019 3.432; H -2.176 -1.259 3.624; H -1.295 -2.814 1.129; H -0.209 -2.079 2.308; C 2.018 0.834 -3.648; C 0.846 0.317 -2.847; O 1.011 0.601 -1.491; H 2.127 1.912 -3.519; H 2.947 0.358 -3.327; H 1.873 0.626 -4.710; H -0.092 0.782 -3.179; H 0.724 -0.765 -2.986; C 1.438 -3.661 -1.613; C 1.621 -2.343 -0.897; O 0.386 -1.749 -0.630; H 2.407 -4.128 -1.800; H 0.935 -3.515 -2.571; H 0.836 -4.344 -1.012; H 2.241 -1.657 -1.490; H 2.142 -2.485 0.059; C -3.346 1.629 0.068; C -2.903 0.449 -0.771; O -1.525 0.458 -1.014; H -4.424 1.580 0.235; H -3.120 2.574 -0.429; H -2.844 1.613 1.035; H -3.164 -0.484 -0.262; H -3.402 0.463 -1.746; C -0.224 4.127 0.895; C 0.011 2.971 -0.048; O 0.088 1.774 0.671; H -1.168 4.002 1.429; H 0.579 4.196 1.631; H -0.265 5.067 0.340; H 0.948 3.104 -0.604; H -0.794 2.905 -0.790"}}, {"species": "Mo(OEt)5", "name": "pentaethoxomolybdenum", "formula": "C10H25MoO5", "spin": "doublet", "⟨S²⟩_in_ωB97M-V": 0.754, "starts_relaxed": {"by the learned potential": 60, "by DFT, until clearly higher": 2}, "in_PBE0-D3(BJ)": {"bonds_to_the_centre": [{"ligand": "OEt", "count": 2, "distances_Å": {"Mo–O": 1.88}, "bond_order": 0.9, "relaxed_force_constant_N_per_m": 349, "ligand's_intrinsic_charge_e": -0.34}, {"ligand": "OEt", "count": 1, "distances_Å": {"Mo–O": 1.926}, "bond_order": 0.8, "relaxed_force_constant_N_per_m": 304, "ligand's_intrinsic_charge_e": -0.4}, {"ligand": "OEt", "count": 1, "distances_Å": {"Mo–O": 1.845}, "bond_order": 0.95, "relaxed_force_constant_N_per_m": 385, "ligand's_intrinsic_charge_e": -0.29}, {"ligand": "OEt", "count": 1, "distances_Å": {"Mo–O": 1.916}, "bond_order": 0.82, "relaxed_force_constant_N_per_m": 322, "ligand's_intrinsic_charge_e": -0.38}], "angles_degrees": {"O–Mo–O": [86, 87, 88, 94, 97, 117, 120, 123, 169]}, "centre's_charge_e": {"intrinsic": 1.74, "Bader": 2.59}, "centre's_intrinsic_spin_population": 0.91, "dipole_moment_D": 1.31, "highest_filled_level_eV": -5.5, "orbital_gap_eV": 3.5, "zero_point_energy_kJ_per_mol": 925.9, "entropy_at_298_K_J_per_mol_K": 672, "strongest_harmonic_infrared_bands_[cm⁻¹,km/mol]": [[580, 306], [1092, 664], [1121, 245], [1128, 240], [3127, 182]], "atoms_Å": "Mo 0.000 0.000 0.000; C -3.507 -1.308 -0.780; C -2.211 -1.298 -1.556; O -1.430 -0.173 -1.208; H -4.130 -2.150 -1.091; H -3.309 -1.405 0.289; H -4.065 -0.385 -0.947; H -1.648 -2.216 -1.372; H -2.408 -1.221 -2.630; C -1.305 -3.045 2.071; C 0.034 -2.633 1.498; O -0.131 -1.895 0.316; H -1.877 -3.622 1.341; H -1.882 -2.161 2.347; H -1.168 -3.658 2.964; H 0.626 -3.524 1.257; H 0.591 -2.052 2.241; C 0.957 1.986 2.953; C -0.393 1.406 2.602; O -0.259 0.213 1.852; H 1.563 1.256 3.494; H 1.488 2.281 2.046; H 0.838 2.870 3.583; H -0.983 2.133 2.039; H -0.946 1.139 3.508; C 2.070 -1.383 -2.621; C 2.461 -1.158 -1.180; O 1.738 -0.082 -0.613; H 1.016 -1.660 -2.692; H 2.233 -0.480 -3.212; H 2.665 -2.191 -3.051; H 2.275 -2.058 -0.587; H 3.521 -0.901 -1.099; C 0.277 2.708 -2.408; C -0.718 2.638 -1.269; O -0.224 1.893 -0.189; H -0.110 3.338 -3.213; H 1.226 3.126 -2.067; H 0.468 1.713 -2.815; H -1.652 2.183 -1.621; H -0.950 3.646 -0.908"}}, {"species": "OEt", "name": "ethoxyl radical", "formula": "C2H5O", "smiles": "CC[O]", "spin": "doublet", "⟨S²⟩_in_ωB97M-V": 0.754}], "run_times": ["search over shapes, conformers and spins, with the learned potential OrbMol-v2, 3 runs (8 to 49 atoms): 22 to 1,878 s each on 4 vCPUs (AMD EPYC).", "PBE0-D3(BJ) relaxations and vibrations, in the DFT code (49 atoms): 1,138 s on 32 vCPUs (Intel Xeon).", "single points in four functionals, with PBE0's charges and bond orders, in the DFT code (49 atoms): 338 s on 32 vCPUs (Intel Xeon).", "PBE0-D3(BJ) relaxations and vibrations, in the DFT code (41 atoms): 2,056 s on 16 vCPUs (AMD EPYC).", "single points in four functionals, with PBE0's charges and bond orders, in the DFT code (41 atoms): 550 s on 16 vCPUs (AMD EPYC).", "PBE0-D3(BJ) relaxations and vibrations, in the DFT code (8 atoms): 45 s on 4 vCPUs (AMD EPYC).", "single points in four functionals, with PBE0's charges and bond orders, in the DFT code (8 atoms): 31 s on 4 vCPUs (AMD EPYC).", "PBE0 single points without and with spin–orbit coupling, in the DFT code, 2 runs (41 to 49 atoms): 70 to 319 s each on 16 vCPUs (AMD EPYC).", "PBE0 single points without and with spin–orbit coupling, in the DFT code (8 atoms): 19 s on 4 vCPUs (AMD EPYC).", "PBE0-D3(BJ) single points of the two unrelaxed fragments, in the DFT code (41 atoms): 53 s on 16 vCPUs (AMD EPYC)."]}